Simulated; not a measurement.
{"formula": "Sc2S3", "space_group": "C2/m", "property": "point defect", "of": {"defect": "Zr on Sc's site", "site": ["Sc", "4g", 0, 0.3328, 0]}, "method": {"name": "HSE06 supercell at one k-point, with the atoms held where r²SCAN left them after a search in PBEsol, and corrected for its size", "program": "VASP 6.6.1, with our DFT code for the band gap and the permittivities, and pydefect 0.10.1 for the correction"}, "notes": ["Only the nearest neighbours are listed, so longer bonds may be left out.", "A shallow level's depth isn't the hybrid's own, since the model takes its mass and permittivity from the study in r²SCAN.", "The remaining notes are on the crystal's structure and ground state.", "The gap in r²SCAN is typically 20 to 30% too narrow, by our tests."], "caution": "Some of these results are doubtful; see the notes after them.", "values": {"host_band_gap_eV": 1.92, "stable_charges": [1, 0], "transition_levels": [{"charges": "+1/0", "above_valence_band_eV": 1.9, "below_conduction_band_eV": 0.01, "kind": "shallow donor"}]}, "structure": {"cell": {"a": 6.404, "b": 11.076, "c": 6.37, "beta": 109.55}, "sites": [["Sc", "2a", 0, 0, 0], ["Sc", "2d", 0, 0.5, 0.5], ["Sc", "4g", 0, 0.3328, 0], ["S", "4i", 0.2622, 0, 0.7556], ["S", "8j", 0.2487, 0.338, 0.7595]], "relaxed_in": "r²SCAN", "starting_structure": "a calculated one from the Materials Project"}, "ground_state": {"method": "r²SCAN", "program": "our DFT code", "energy_above_hull_meV_per_atom": 0, "magnetic_order": "none"}, "notes_on_the_results": {"notes": ["Charges from +1 to −1 were calculated, in a supercell of 50 atoms whose images lie 10.4 Å apart. There, at one mean-value k-point, away from Γ, VASP relaxed 13 defect structures with PBEsol, and then, with r²SCAN, the best at each charge that the defect held. A relaxation stops, often at its first step in the second functional, once it is predicted to gain under 4 meV more in the first or 8 meV in the second, and that gain is counted. One that runs out of steps may have up to 50 meV left. The size correction (after Kumagai and Oba) uses a static permittivity of 20 to 22 by axis. Of three sites it is on the one that is lowest at a charge of +1, by 0.05 and 0.07 eV in PBEsol. Its other charges were started only there, and on another site its levels may differ.", "VASP then ran HSE06 on three of the defect's structures and on the perfect cell, with the atoms held. Those are the states that were stable in r²SCAN or might become so, with any other spin that lay lowest in PBEsol but that neither of the two could hold, and the hybrid hasn't tested any other charge. The valence-band top is the perfect cell's highest level, moved by r²SCAN's step from its k-point to the true top, and the gap of 1.9 eV is HSE06's by our DFT code.", "As the Fermi level rises through the gap, the defect's charge goes from +1 to 0. (+1/0) is shallow: no deeper state of its electron was found, and a hydrogen-like model with a calculated band mass of 0.47 free-electron masses binds it by roughly 0.015 eV. No negative state was found to be stable in the gap (though the crossing (+1/−1) lies only 0.08 eV inside the conduction band).", "Counting from the valence-band top, the study from r²SCAN's energies, in the same gap, has (+1/0) shallow, about 0.015 eV from the conduction-band bottom by a hydrogen-like model.", "At a charge of +1, it has 6 S at 2.55 to 2.58 Å, where Sc had 6 S at 2.55 to 2.62 Å.", "Where Zr has a partly filled d or f shell, its levels are less sure, since its structures and spins come from semilocal functionals, and a hybrid too can misplace such a shell. At a charge of −1 the extra electrons spread widely from each of the search's usual starting structures that settled in PBEsol, whose conduction band lies too low. So four distorted starting structures were relaxed again at a k-point where that band lies 0.41 eV higher. None gave a settled structure with those electrons localised in the gap. A DX centre isn't ruled out.", "Another form of this crystal is 4 meV per atom lower, so this one may be unstable to a distortion that this supercell can't hold."], "on_the_method": {"known_error": "Twenty donors' levels were 0.13 eV from measured ones on average, but the eight deeper than 0.1 eV were 0.3 off and the worst 1.2."}}, "run_times": {"this_property": ["Our DFT code, r²SCAN single point (10 atoms, 36 k-points): 8 s on 4 vCPUs (AMD EPYC).", "Our DFT code, HSE06 single point with band energies (10 atoms, 80 k-points, bands at 2 k-points): 86 s on 16 vCPUs (AMD EPYC).", "Our DFT code, r²SCAN single point with band energies (10 atoms, 100 k-points, bands at 4 k-points): 8 s on 4 vCPUs (AMD EPYC).", "Our DFT code, r²SCAN DFPT Γ-point phonons, permittivity and Born charges with their ground state (10 atoms, 80 k-points, further k-points of its own for the field's response): 44 s on 16 vCPUs (AMD EPYC).", "pydefect, finite-size charge corrections, 16 runs: 2 to 3 s each on 4 vCPUs (AMD EPYC), summing to 34 s.", "Its runs, timed or not, include those on the perfect crystal, and the semilocal search for the defect's structures."]}}